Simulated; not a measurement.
{"formula": "CdInSbSe", "space_group": "R3m", "property": "relaxed structure and formation energy", "method": {"name": "r²SCAN+rVV10", "program": "dft", "known_error": "On compounds with a large volume per atom in our tests, it missed measured formation enthalpies by 0.06 eV per atom and volumes by 1.7% on average. Its competing phases and elements may have used any of our builds. Put on one zero, their energies agreed within 0.13 meV per atom in nine of ten, but about one magnetic run in fifty ended in another state."}, "notes": ["A learned potential took the relaxation's first steps, and DFT finished it. No distortion of lower symmetry was looked for, except any that an order of spins or orbitals brings, so the crystal may be unstable against one.", "The hull is built from a list of measured and predicted phases of these elements, in the same method. Most of those were relaxed by a learned potential and then loosely by DFT, which in a few left the potential's cell as it was.", "The formation energy is relative to hcp Cd, fcc In, rhombohedral Sb and trigonal Se.", "Our list of phases has no other structure of this formula, so none was compared.", "With spin–orbit coupling a gap in r²SCAN+rVV10 is usually too narrow, so it needn't be nearer the real one than the gap without."], "caution": "Some of these results are doubtful; see the notes after them.", "structure": {"cell": {"a": 4.493, "c": 21.742}, "sites": [["Cd", "3a", 0, 0, 0], ["In", "3a", 0, 0, 0.506], ["Sb", "3a", 0, 0, 0.1282], ["Se", "3a", 0, 0, 0.6278]], "relaxed_in": "r²SCAN+rVV10", "before_relaxation": {"source": "a guess, made by putting other elements into a structure that a learned potential had relaxed, and scaling its cell", "space_group": "R3m", "cell": {"a": 4.562, "c": 22.51}, "sites": [["Cd", "3a", 0, 0, 0], ["In", "3a", 0, 0, 0.4965], ["Sb", "3a", 0, 0, 0.123], ["Se", "3a", 0, 0, 0.6219]]}}, "values": {"formation_energy_eV_per_atom": -0.429, "energy_above_hull_meV_per_atom": 35, "cohesive_energy_eV_per_atom": 2.8, "band_gap_eV": 0.11, "gap_is_direct": true, "least_direct_gap_eV": 0.11, "density_g_per_cm3": 5.61, "volume_Å3_per_atom": 31.68, "magnetic_order": "none", "formation_energy_with_spin_orbit_eV_per_atom": -0.429, "band_gap_with_spin_orbit_eV": 0.0, "states_at_fermi_level_with_spin_orbit_per_eV_per_atom": 0.002, "dimensions_of_bonding": 3, "is_polar": true, "nearest_neighbours_Å": {"In–Se": 2.65, "Cd–Se": 2.73, "In–Sb": 2.77}, "neighbours": {"Cd": "3 Se at 2.73 Å and 1 Sb at 2.79 Å [CdSe₃Sb tetrahedron]", "In": "1 Se at 2.65 Å and 3 Sb at 2.77 Å [InSeSb₃ tetrahedron]", "Sb": "3 In at 2.77 Å and 1 Cd at 2.79 Å", "Se": "1 In at 2.65 Å and 3 Cd at 2.73 Å [SeInCd₃ tetrahedron]"}, "lowest_mixture_of_other_formulas": [{"formula": "CdSe", "space_group": "P6_3mc", "share_of_atoms": 0.5, "formation_energy_eV_per_atom": -0.726, "structure_is_from": "the Materials Project"}, {"formula": "InSb", "space_group": "F-43m", "share_of_atoms": 0.5, "formation_energy_eV_per_atom": -0.201, "structure_is_from": "the Materials Project"}], "energy_above_that_mixture_meV_per_atom": 35}, "notes_on_the_results": {"notes": ["The values with spin–orbit coupling rest on a further run, with no atom moved. All the others leave it out. The states at the Fermi level that it has with the coupling are averaged over about 0.1 eV, and the mesh of k-points doesn't resolve so few.", "With a gap as narrow as this crystal's, r²SCAN+rVV10 can put the wrong valley lowest, as it does in Ge.", "Through its 3 Se, Cd shares corners with 6 Cd (Cd–Se–Cd 111°). That count leaves out In and Sb.", "No moments survive from a start with parallel spins.", "The band gap is direct, at Γ.", "With spin–orbit coupling it has no gap, as the valence and conduction bands touch.", "In r²SCAN+rVV10, a gap as narrow as this crystal's is often half the real one, or less."]}, "run_times": {"relaxation_and_ground_state": ["The learned potential PET-MAD, first guess at the structure, which DFT may not use (4 atoms): 14 s on 4 vCPUs (Intel Xeon).", "r²SCAN+rVV10 single point, 6 runs (4 atoms): from 5 s (108 k-points, light settings) to 11 s (392 k-points) on 4 vCPUs (AMD EPYC), summing to 48 s.", "r²SCAN+rVV10 relaxation (4 atoms, 196 k-points, 5 steps): 10 s on 4 vCPUs (AMD EPYC).", "r²SCAN+rVV10 single point with band energies, 3 runs (4 atoms, 196 k-points): from 6 s (bands at 3 k-points) to 11 s (bands at 98 k-points) on 4 vCPUs (AMD EPYC), summing to 24 s.", "r²SCAN+rVV10+SOC single point with band energies (4 atoms, 108 k-points, bands at 6 k-points): 12 s on 4 vCPUs (AMD EPYC).", "r²SCAN+rVV10+SOC single point with band energies (4 atoms, 108 k-points, with a search for the band edges over many further k-points): 10 s on 16 vCPUs (AMD EPYC).", "r²SCAN+rVV10+SOC single point with density of states (4 atoms, 1,323 k-points): 66 s on 16 vCPUs (AMD EPYC).", "Together these used 27 vCPU-minutes."]}}